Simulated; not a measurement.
{"formula": "Sr2Pd2Pt", "space_group": "Immm", "property": "plasma frequency and Fermi velocity", "method": {"name": "r²SCAN", "program": "The DFT code and BoltzTraP2 26.3.1", "known_error": "In our tests on 28 metals, its plasma frequencies missed the measured ones by 13% in the median and were mostly too high, most of all in the magnets Fe and FeSn, at 1.7 and 2.6 times the measured."}, "notes": ["BoltzTraP2 interpolated the bands from 2158 irreducible k-points. The sums over the Fermi surface are at 300 K, without spin–orbit coupling. The plasma frequency is Drude's, unscreened. All electrons are taken to have one mean free path λ, which isn't calculated. Correlations that make electrons heavier are left out."], "structure": {"cell": {"a": 4.638, "b": 5.543, "c": 8.992}, "sites": [["Sr", "4i", 0, 0, 0.3022], ["Pd", "4g", 0, 0.2538, 0], ["Pt", "2b", 0, 0.5, 0.5]], "relaxed_in": "r²SCAN", "starting_structure": "a calculated one from the Alexandria database"}, "values": {"plasma_frequency_eV": 2.89, "rms_fermi_velocity_1e5_m_per_s": 5.28, "resistivity_times_mean_free_path_1e-16_ohm_m2": 33.0, "lowest_plasma_frequency_eV": 2.31, "highest_plasma_frequency_eV": 3.38, "resistivity_times_mean_free_path_along_best_axis_1e-16_ohm_m2": 24.4, "resistivity_times_mean_free_path_along_worst_axis_1e-16_ohm_m2": 52.6}, "ground_state": {"method": "r²SCAN", "program": "dft", "energy_above_hull_meV_per_atom": 39, "magnetic_order": "none"}, "notes_on_the_results": {"notes": ["The plasma frequency is 3.38 eV along a, 2.88 along b and 2.31 along c, with a root mean square of 2.89. On their own k-mesh, these sums have 0.26 states per eV and atom at the Fermi level.", "The resistivity times λ is 24.4 × 10⁻¹⁶ Ω m² along a, 32.4 along b and 52.6 along c, with a harmonic mean of 33.0."]}, "run_times": {"this_property": ["r²SCAN single point with band energies, 5 runs (5 atoms, 432 k-points): from 16 s (bands at 110 k-points) to 33 s (bands at 320 k-points) on 4 vCPUs (AMD EPYC), summing to 2.2 min.", "r²SCAN single point with band energies, 3 runs (5 atoms, 432 k-points): from 11 s (bands at 724 k-points) to 12 s (bands at 1,079 k-points) on 16 vCPUs (AMD EPYC), summing to 34 s.", "BoltzTraP2, band interpolation and Boltzmann transport, 4 runs (5 atoms, 3 bands): from 5 s (110 irreducible k-points) to 33 s (2,158 irreducible k-points) on 4 vCPUs (AMD EPYC), summing to 49 s.", "Together these used 21 vCPU-minutes."]}}